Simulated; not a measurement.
{"formula": "LaAuZn3", "space_group": "Cmcm", "property": "Bader charges", "method": {"name": "r²SCAN, with Bader's analysis of the density", "program": "our DFT code", "known_error": "In our tests on over 100 crystals, our DFT code's and VASP's mean charges of an element differed by 0.01 e in the median, and by about 0.3 e at most, in perchlorates, where our DFT code's match a calculation with all the electrons."}, "notes": ["Sites are numbered by element in the order of the structure's list, and are given only where an element's atoms differ by 0.05 e or more.", "A Bader charge is not an oxidation state: in a salt it's usually smaller, and in an alloy it also counts how the atoms share the space.", "Our own script averages the atoms' charges, and gives any maximum of the density on a bond between two like atoms of a non-metal or metalloid to those atoms.", "Electrons between the atoms, as in an electride, count as an atom's unless the density has a maximum there.", "The values leave out spin–orbit coupling."], "values": {"mean_charges_e": {"La": 1.6, "Au": -1.17, "Zn": -0.14}, "charges_of_unlike_sites_e": {"Zn1": -0.36, "Zn2": -0.04}, "mean_basin_volumes_Å3": {"La": 22.8, "Au": 26.2, "Zn": 16.9}}, "structure": {"cell": {"a": 6.354, "b": 10.518, "c": 5.97}, "sites": [["La", "4c", 0, 0.2682, 0.25], ["Au", "4c", 0, 0.6113, 0.25], ["Zn", "4c", 0, 0.8543, 0.25], ["Zn", "8e", 0.2125, 0, 0]], "relaxed_in": "r²SCAN", "starting_structure": "a calculated one from the Alexandria database"}, "ground_state": {"method": "r²SCAN", "program": "our DFT code", "energy_above_hull_meV_per_atom": 11, "magnetic_order": "none"}, "run_times": {"this_property": ["Our DFT code, r²SCAN single point with Bader charges (10 atoms, 448 k-points): 45 s on 4 vCPUs (AMD EPYC)."]}}